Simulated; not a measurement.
{"formula": "Ba4SeS3", "space_group": "Cmmm", "property": "Seebeck coefficient against doping and temperature", "of": {"carriers": "electrons"}, "method": {"name": "Boltzmann equation at a constant relaxation time, on r²SCAN's bands with spin–orbit coupling and without rVV10", "program": "The DFT code and BoltzTraP2 26.3.1", "known_error": "In our only tests with gaps over 1 eV in r²SCAN, on three oxides and TiCoSb, whose gaps reach 2.2 eV, it fell short of all 14 measured coefficients, typically by a third."}, "notes": ["BoltzTraP2 interpolated the bands from 300 k-points that symmetry leaves distinct, and misses further points near the edges by about 1 meV.", "Each mass is that of one parabolic band with as many electrons and the same conductivity or Seebeck coefficient.", "The values without an axis are for grains of all orientations side by side.", "While one sign of carrier conducts, the coefficient depends on how the relaxation time changes with energy, and not on its length. The second set of values has scattering in proportion to the density of states, which in doped crystals missed measurements by more, nearly always falling short, and sometimes had the wrong sign.", "The highest power factor is sought among the dopings of 10¹⁷ to 10²¹ per cm³ that give the coefficient the carriers' own sign, and leave the Fermi level within 0.5 eV of the gap.", "Doping only moves the Fermi level in the static crystal's bands, which is crude at 10²¹ per cm³. Phonon drag and polarons are left out, and whether the crystal can be so doped or so heated isn't calculated.", "The remaining notes are on the crystal's structure and ground state.", "The gap in r²SCAN+rVV10 is typically 20 to 30% too narrow, by our tests."], "structure": {"cell": {"a": 9.118, "b": 12.894, "c": 4.558}, "sites": [["Ba", "4g", 0.2446, 0, 0], ["Ba", "4j", 0, 0.2473, 0.5], ["Se", "2c", 0.5, 0, 0.5], ["S", "2d", 0, 0, 0.5], ["S", "4e", 0.25, 0.25, 0]], "relaxed_in": "r²SCAN+rVV10", "starting_structure": "a calculated one from the Alexandria database"}, "values": {"net_doping_per_cm3": [1e+18, 1e+19, 1e+20, 1e+21], "seebeck_coefficient_microvolt_per_K": {"300 K": [-502, -306, -129, -32], "600 K": [-592, -394, -204, -64], "900 K": [-645, -447, -254, -94]}, "seebeck_coefficient_with_scattering_by_density_of_states_microvolt_per_K": {"300 K": [-453, -260, -95, -18], "600 K": [-544, -348, -163, -40], "900 K": [-597, -400, -209, -63]}, "seebeck_coefficient_by_axis_microvolt_per_K": {"a": {"300 K": [-502, -306, -129, -32], "600 K": [-591, -394, -204, -64], "900 K": [-644, -446, -253, -93]}, "b": {"300 K": [-503, -307, -130, -32], "600 K": [-593, -395, -205, -65], "900 K": [-646, -448, -254, -95]}, "c": {"300 K": [-502, -306, -129, -32], "600 K": [-592, -394, -204, -64], "900 K": [-645, -447, -253, -94]}}, "conductivity_over_relaxation_time_1e18_per_ohm_m_s": {"300 K": [0.064, 0.64, 6.3, 59], "600 K": [0.063, 0.63, 6.2, 58], "900 K": [0.061, 0.61, 6.1, 58]}, "conductivity_over_relaxation_time_by_axis_1e18_per_ohm_m_s": {"a": {"300 K": [0.065, 0.65, 6.4, 59], "600 K": [0.063, 0.63, 6.3, 58], "900 K": [0.062, 0.62, 6.1, 58]}, "b": {"300 K": [0.063, 0.63, 6.3, 59], "600 K": [0.062, 0.62, 6.2, 58], "900 K": [0.061, 0.61, 6.1, 58]}, "c": {"300 K": [0.064, 0.64, 6.3, 59], "600 K": [0.063, 0.63, 6.2, 58], "900 K": [0.062, 0.61, 6.1, 58]}}, "fermi_level_above_the_conduction_band_bottom_eV": {"300 K": [-0.08, -0.02, 0.06, 0.33], "600 K": [-0.23, -0.1, 0.04, 0.32], "900 K": [-0.39, -0.21, -0.01, 0.31]}, "conductivity_mass_in_electron_masses": {"300 K": [0.44, 0.44, 0.45, 0.48], "600 K": [0.45, 0.45, 0.45, 0.48], "900 K": [0.46, 0.46, 0.46, 0.49]}, "seebeck_mass_in_electron_masses": {"300 K": [1.1, 1.1, 1.1, 1.1], "600 K": [1.1, 1.1, 1.1, 1.1], "900 K": [1.1, 1.1, 1.1, 1.1]}, "highest_power_factor_over_relaxation_time_1e10_W_per_m_K2_s": {"300 K": 11, "600 K": 29, "900 K": 53}, "doping_at_that_power_factor_per_cm3": {"300 K": 1e+20, "600 K": 3e+20, "900 K": 5e+20}, "seebeck_coefficient_at_that_power_factor_microvolt_per_K": {"300 K": -132, "600 K": -133, "900 K": -131}, "gap_of_these_bands_eV": 2.39}, "ground_state": {"method": "r²SCAN+rVV10", "program": "dft", "energy_above_hull_meV_per_atom": 5, "magnetic_order": "none"}, "notes_on_the_results": {"notes": ["The bands have a gap of 2.39 eV, against a gap of 2.47 eV without spin–orbit coupling.", "Within 0.3 eV of their bottom, the conduction bands have minima at Γ (one valley) and at the zone-boundary point k = (0, 1, 0.5) (one valley, shared by 2 bands). Here k is in the reciprocal axes of the conventional cell. Valleys with a barrier of under 15 meV between them count as one."]}, "run_times": {"this_property": ["r²SCAN single point, 2 runs (8 atoms): 7 s (32 k-points) and 11 s (128 k-points) on 4 vCPUs (AMD EPYC).", "r²SCAN single point with band energies, 2 runs (8 atoms, 32 k-points): 9 s (bands at 15 k-points) and 15 s (bands at 63 k-points) on 4 vCPUs (AMD EPYC).", "r²SCAN+SOC single point with band energies, 3 runs (8 atoms, 32 k-points): from 13 s (bands at 33 k-points) to 29 s (bands at 171 k-points) on 16 vCPUs (AMD EPYC), summing to 66 s.", "BoltzTraP2, band interpolation and Boltzmann transport (8 atoms, 12 bands, 300 irreducible k-points): 6 s on 4 vCPUs (AMD EPYC).", "BoltzTraP2, band interpolation and search for valleys (8 atoms, 12 bands, 300 irreducible k-points): 3 s on 4 vCPUs (AMD EPYC).", "Together these used 21 vCPU-minutes."]}}